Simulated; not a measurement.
{"material": "amorphous Si₇₃Ca₁₆Al₁₁ oxide", "nominal_atomic_percent": {"Al": 3.95, "Ca": 5.75, "O": 64.09, "Si": 26.21}, "how_its_cells_were_made": "The learned potential PET-MAD-S 1.6 cooled 6 melts of about 101 atoms (starting temperature 3900 to 4400 K) at 85 to 97 K/ps, with its pressure corrected to DFT's, to 45% of their starting temperature, and then to 300 K in a few ps. VASP, in r²SCAN+rVV10 without spin, then relaxed each glass's atoms and volume at 0 K. Springs kept the hot anions from pairing. So fast a quench leaves more disorder than a real glass has, and the composition may really crystallise or unmix.", "cell": "Number 1 of 6. One cell's values scatter about the glass's.", "atoms_in_the_cell": {"Al": 4, "Ca": 6, "O": 64, "Si": 26}, "structure": {"method": "A learned potential's quench, last relaxed in r²SCAN+rVV10 by our DFT code.", "cubic_cell_side_angstrom": 11.513, "positions_angstrom": {"Al": [[9.16, 9.69, 8.66], [2.72, 1.84, 5.2], [7.12, 6.69, 0.76], [3.3, 10.75, 5.33]], "Ca": [[9.82, 8.35, 11.35], [8.12, 7.01, 6.19], [4.64, 4.95, 10.84], [9.23, 10.0, 5.16], [0.14, 9.5, 2.98], [1.42, 2.47, 10.08]], "O": [[3.36, 1.6, 1.85], [10.43, 2.45, 4.42], [5.22, 1.57, 7.26], [2.88, 2.13, 8.55], [9.88, 2.81, 11.45], [6.74, 4.99, 0.79], [9.22, 11.05, 7.56], [3.88, 2.95, 4.68], [4.87, 9.13, 1.98], [10.66, 8.76, 8.9], [10.07, 8.25, 6.4], [9.6, 8.65, 3.21], [7.31, 9.05, 5.8], [8.97, 6.76, 1.36], [5.8, 3.82, 3.03], [5.49, 2.78, 0.68], [8.4, 6.43, 4.11], [4.88, 5.41, 4.85], [11.11, 4.22, 6.42], [8.16, 0.87, 0.17], [5.46, 8.12, 9.11], [7.1, 7.86, 2.25], [10.49, 1.73, 6.93], [8.83, 4.72, 7.43], [1.72, 10.92, 1.76], [3.69, 7.96, 7.22], [5.2, 7.99, 4.63], [10.74, 3.82, 9.1], [10.79, 6.28, 8.12], [0.59, 0.8, 11.25], [3.05, 0.59, 6.45], [2.82, 8.08, 0.75], [6.99, 6.12, 8.53], [3.87, 6.75, 2.75], [4.14, 0.92, 11.0], [4.96, 10.45, 5.46], [4.23, 9.83, 10.93], [7.83, 1.64, 6.81], [4.14, 11.23, 8.7], [10.86, 11.3, 4.06], [2.85, 7.98, 9.64], [4.13, 5.81, 8.94], [9.09, 1.76, 9.12], [1.08, 7.79, 7.11], [3.09, 3.34, 11.36], [8.29, 4.2, 9.93], [1.6, 9.94, 10.77], [5.24, 6.96, 0.49], [1.21, 2.4, 5.65], [0.87, 1.67, 2.83], [7.59, 7.45, 10.74], [6.35, 11.21, 10.18], [6.69, 10.08, 3.57], [2.22, 9.43, 5.43], [11.09, 9.9, 0.85], [6.32, 3.32, 5.54], [6.53, 3.57, 8.13], [8.77, 10.18, 10.32], [7.98, 8.46, 8.35], [2.75, 0.39, 4.03], [9.92, 1.26, 2.11], [7.92, 2.87, 1.8], [2.73, 6.93, 5.08], [7.19, 10.11, 0.93]], "Si": [[9.49, 3.1, 9.93], [8.99, 1.94, 1.03], [2.86, 8.97, 10.88], [4.18, 6.77, 4.35], [3.98, 2.18, 0.47], [6.46, 2.5, 6.91], [2.18, 0.76, 2.53], [6.52, 3.63, 1.62], [8.7, 7.36, 2.88], [6.97, 7.62, 9.25], [10.89, 1.26, 3.39], [3.8, 1.07, 7.85], [6.45, 9.37, 2.15], [0.76, 10.86, 0.31], [4.22, 7.71, 1.49], [2.41, 8.03, 6.24], [4.73, 11.17, 10.2], [4.04, 7.37, 8.7], [7.61, 4.66, 8.53], [6.01, 9.38, 4.95], [10.44, 4.77, 7.76], [9.15, 1.14, 7.61], [5.18, 3.86, 4.52], [11.05, 7.84, 7.6], [7.63, 10.98, 11.14], [11.19, 2.7, 5.83]]}}, "density": {"method": "The volume that VASP's r²SCAN+rVV10 gave after the learned potential's quench.", "known_error": "It was 4% from the measured density (root mean square) in 45 oxide glasses and dense films.", "g_per_cm3": 2.29}, "thermal_conductivity": {"method": "Calculated by the harmonic theory of Allen and Feldman, in r²SCAN+rVV10 without spin, by our plane-wave PAW DFT code. That relaxed the cell's atoms again at its volume, to 0.003 eV/Å, and found its force constants by perturbation theory, at 500 eV and Γ. They were interpolated to 4×4×4 wavevectors, with the long-ranged forces of the Born charges. A mode's diffusivity sums its couplings to the others by the heat flux, and we gave that sum's delta function a Gaussian's standard deviation of 1.4 meV, which is four spacings of the lower half of the modes. The modes have Bose–Einstein statistics, and the structure is frozen at every temperature. Anharmonicity, the long free paths of sound waves, any electrons' heat and a film's interfaces are left out.", "known_error": "It usually reads low, and it failed its check on films. For about 55 bulk oxide glasses at room temperature, it gave a median 0.8 of the measured value, and 0.65 to 1.1 for eight in ten. About a quarter of those were measured as diffusivities, which we multiplied by our own heat capacities. For 19 oxide and nitride films the median was 0.8 too, but that range was 0.5 to 1.6, and it predicted the changes between one laboratory's films no better than assuming none. In–Zn and In–Ga–Zn oxides read 0.45 to 0.75, and no oxide of Hf or Zr could be checked. Other temperatures are nearly unchecked, and the cold values can be much lower still, as Si₃N₄'s was at 100 K.", "at_300_k_w_per_m_k": 0.832, "along_x_y_and_z_at_300_k_w_per_m_k": [0.78, 0.849, 0.867], "by_temperature_w_per_m_k": {"100 K": 0.435, "150 K": 0.591, "200 K": 0.698, "250 K": 0.775, "300 K": 0.832, "400 K": 0.911, "500 K": 0.96, "600 K": 0.993}}, "dielectric_response": {"method": "Perturbation theory in r²SCAN+rVV10 by our DFT code, on a shifted 2×2×2 mesh, with the ions' part from the harmonic modes at Γ. One soft mode can dominate that part in a cell.", "known_error": "These weren't themselves checked against measurements. In 356 oxide cells both constants were a median 2% above those of a method in VASP, whose static constant erred by about 25% against measured oxides. That one was 1.6 to 1.8 times too high for five of nine films with much La or Zr, and only 0.4 to 0.6 of the four highest measured constants, those of Nb₂O₅, SrTa₂O₆, LaLuO₃ and a bismuth borate.", "electronic_dielectric_constant": 2.24, "static_dielectric_constant": 5.66, "mean_born_charges_e": {"Al": 2.66, "Ca": 2.27, "O": -1.65, "Si": 3.14}}, "run_times": ["r²SCAN+rVV10 relaxation, perturbation theory with a field and Allen–Feldman sums in our DFT code (100 atoms): 405 s on 16 vCPUs (AMD EPYC)."]}